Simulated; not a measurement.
{"formula": "Ba3HfTi2O9", "space_group": "P-3m1", "property": "effective masses", "method": {"name": "r²SCAN without spin–orbit coupling or phonons, as the bare bands' conductivity masses, averaged over each edge's carriers at 300 K", "program": "The DFT code and BoltzTraP2 26.3.1", "known_error": "In our tests against HSE06 with spin–orbit coupling, r²SCAN's mean masses were 8% off for the electrons of 12 semiconductors and 13% off for the holes of nine, which were mostly too light."}, "notes": ["A carrier's mass is the harmonic mean over directions.", "The distance to the next band is the least at one k-point, among the states within 0.1 eV of the edge.", "The remaining notes are on the crystal's structure and ground state.", "The gap in r²SCAN is typically 20 to 30% too narrow, by our tests."], "values": {"electron_mass_mₑ": 0.82, "electron_masses_by_direction_mₑ": {"in the ab plane": 0.81, "along c": 0.83}, "electron_density_of_states_mass_mₑ": 2.7, "effective_density_of_conduction_states_at_300_K_per_cm3": 1.1e+20, "conduction_bottom_at": "Γ", "distance_to_the_next_conduction_band_eV": 0.0, "hole_mass_mₑ": 2.1, "hole_masses_by_direction_mₑ": {"in the ab plane": 2.0, "along c": 2.1}, "hole_density_of_states_mass_mₑ": 6.2, "effective_density_of_valence_states_at_300_K_per_cm3": 3.9e+20, "valence_top_at": "A", "distance_to_the_next_valence_band_eV": 0.0}, "structure": {"cell": {"a": 5.73, "c": 7.025}, "sites": [["Ba", "1a", 0, 0, 0], ["Ba", "2d", "1/3", "2/3", 0.3279], ["Hf", "1b", 0, 0, 0.5], ["Ti", "2d", "1/3", "2/3", 0.8366], ["O", "3e", 0.5, 0, 0], ["O", "6i", 0.1712, 0.8288, 0.6729]], "relaxed_in": "r²SCAN", "starting_structure": "a calculated one from the Alexandria database"}, "ground_state": {"method": "r²SCAN", "program": "dft", "energy_above_hull_meV_per_atom": 8, "magnetic_order": "none"}, "notes_on_the_results": {"notes": ["Three bands meet at the conduction bottom."]}, "run_times": {"this_property": ["r²SCAN single point with band energies (15 atoms, 4×4×4 k-mesh, bands at 38 k-points): 18 s on 4 vCPUs (AMD EPYC).", "r²SCAN single point with band energies, 5 runs (15 atoms, 4×4×4 k-mesh): from 10 s (bands at 233 k-points) to 15 s (bands at 320 k-points) on 16 vCPUs (AMD EPYC), summing to 62 s.", "BoltzTraP2, band interpolation and Boltzmann transport (15 atoms, 10 bands, 678 irreducible k-points): 23 s on 4 vCPUs (AMD EPYC).", "Together these used 19 vCPU-minutes."]}}